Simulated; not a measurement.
{"formula": "ScTiSi2", "space_group": "Amm2", "property": "Bader charges", "method": {"name": "r²SCAN, with Bader's analysis of the density", "program": "our DFT code", "known_error": "In our tests on over 100 crystals, our DFT code's and VASP's mean charges of an element differed by 0.01 e in the median, and by about 0.3 e at most, in perchlorates, where our DFT code's match a calculation with all the electrons."}, "notes": ["Sites are numbered by element in the order of the structure's list, and are given only where an element's atoms differ by 0.05 e or more.", "A Bader charge is not an oxidation state: in a salt it's usually smaller, and in an alloy it also counts how the atoms share the space.", "Our own script averages the atoms' charges, and gives any maximum of the density on a bond between two like atoms of a non-metal or metalloid to those atoms.", "Electrons between the atoms, as in an electride, count as an atom's unless the density has a maximum there."], "structure": {"cell": {"a": 3.643, "b": 3.731, "c": 9.625}, "sites": [["Sc", "2a", 0, 0, 0], ["Ti", "2b", 0.5, 0, 0.2802], ["Si", "2a", 0, 0, 0.7258], ["Si", "2b", 0.5, 0, 0.5615]], "relaxed_in": "r²SCAN", "starting_structure": "a calculated one from the Open Quantum Materials Database"}, "values": {"mean_charges_e": {"Sc": 1.45, "Ti": 1.24, "Si": -1.34}, "charges_of_unlike_sites_e": {"Si1": -1.31, "Si2": -1.38}, "mean_basin_volumes_Å3": {"Sc": 10.8, "Ti": 11.8, "Si": 21.4}}, "ground_state": {"method": "r²SCAN", "program": "our DFT code", "energy_above_hull_meV_per_atom": 53, "magnetic_order": "none"}, "run_times": {"this_property": ["Our DFT code, r²SCAN single point with Bader charges (4 atoms, 3,240 k-points): 27 s on 4 vCPUs (AMD EPYC)."]}}